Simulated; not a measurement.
{"material": "amorphous SiO₂/largely crystalline HfO₂ with an oxide layer of 75% Al and 25% Ca", "family": "dipole layers between amorphous silica and largely crystalline hafnia", "design": {"dopant": "Ca", "codopant": "Al", "share": 75}, "added_cations_1e14_per_cm2": {"Al": 5.44, "Ca": 1.81}, "method": "Learned potentials made this structure. NEP89 quenched the two films, and PET-MAD relaxed them, and then, with every mass set to 25 u, melted the middle of the stack at 5000 K, held it at 3200 K for 4.5 ps, cooled it to 1400 K in 9 ps and then to 100 K, and relaxed it. r²SCAN at 500 eV (PAW, Γ point, dipole correction) then relaxed it for up to 12 steps, towards 0.12 eV/Å. Atoms tagged 0 stayed where the potentials put them, and those tagged 2 moved as one body. The undoped stacks' and crystalline oxides' values were calculated beforehand in the DFT code, with the same PAW files. A threshold shift is the vacuum step of a blank, which is the same stack with a layer of HfO₂, less this stack's.", "check_against_measurements": "This method missed its check: for six elements, differences between mean shifts were 0.32 V off, where 0.25 was allowed and predicting no change gives 0.44. That supports a large change's direction, and not its size. The other quantities are unchecked. Measured with Al alone, in other stacks: +40 mV for each 10¹⁴/cm² (Suarez-Segovia et al., IEEE Electron Device Letters), and +0.12 V for 0.56 nm of its oxide (Zheng et al., IEEE Transactions on Electron Devices, 2022). No measured shift was compared for Ca.", "limits": "There is no silicon channel, gate metal or fixed charge, and the layer was put at the interface by hand. The potentials have no explicit long-range electrostatics. PET-MAD's energies favour large dipoles more than r²SCAN's do, so it probably exaggerates differences between layers. The slab's free faces can set its gap. The melt's height is fixed by an assumed volume for each oxide, which the added thickness mostly repeats.", "note": "This is one small glass. Its step scatters from glass to glass by 0.6 to 1.2 V, depending on the layer, so only the mean of many is a prediction. A state's shares are as the DFT code divides it among the atoms, and another division would give other shares.", "zero_of_the_shifts": "The blank only adds HfO₂ to HfO₂, which should shift nothing, yet its vacuum step lies 0.26 ± 0.05 V from that of the stack with no layer, for an unknown cause. So the zero of these shifts is unsure by about that much, and those from the blank were mostly more negative than the measured ones. This layer's mean shift is negative from the blank and positive from the stack with no layer, so the calculation doesn't show which way it moves a threshold.", "threshold_shift_of_all_cells_V": {"mean": -0.211, "standard_error": 0.076, "cells": 126, "mean_from_the_stack_with_no_layer": 0.06}, "r2SCAN": {"vacuum_step_hafnia_less_silica_eV": -1.198, "slab_gap_eV": 3.459, "highest_filled_state_shares": {"Si": 0.0, "O": 0.95, "Hf": 0.04, "Al": 0.01, "Ca": 0.0}, "lowest_empty_state_shares": {"Si": 0.0, "O": 0.38, "Hf": 0.62, "Al": 0.0, "Ca": 0.0}, "threshold_shift_V": 0.038, "largest_force_left_eV_per_angstrom": 0.116, "dopants": {"Al": {"effective_coordination_number": 4.06, "oxygen_bond_angstrom": 1.772, "share_of_its_oxygens_on_Si": 0.29, "share_of_its_oxygens_on_Hf": 0.62}, "Ca": {"effective_coordination_number": 5.42, "oxygen_bond_angstrom": 2.409, "share_of_its_oxygens_on_Si": 0.5, "share_of_its_oxygens_on_Hf": 0.33}}, "Si_O_Si_bridges": 43, "oxygens_on_one_Si": 10, "O_O_bonds": 0}, "structure_from_the_learned_potentials": {"cell_angstrom": [10.5, 10.5, 29.0], "elements": "Si Si O O Si O Si O Si Si O O O O O O Si O O Si O O Si O O O O O Si O O O O Si O O Si Si O O Si O Si Si O O Si Si O O O O O O Si O O O O O O O Si O O Si O Si Si O O Si O O O O O O Hf O Hf O O O Hf O O O O O O O Hf O O Hf O O O Hf O Hf Hf Hf Hf O Hf O Hf Hf O Hf O O O O O Hf O O Hf Hf O O Hf Hf O O O O O O O O O Hf Hf O O O Hf O Hf Hf O O O O O Al Ca O O Ca O O Al O Al Al Al Al O", "tags": "0101000011100001110111100100111111100110000111000101011000111001111011102221111221112111112212221111212212212112212121122121211112111222112111121111111111111111111", "positions_angstrom": [[4.026, 0.804, 6.212], [8.252, 3.0, 11.892], [7.85, 9.579, 5.366], [7.553, 6.693, 10.2], [6.425, 9.243, 6.124], [7.815, 1.216, 8.58], [9.622, 6.257, 6.041], [5.628, 2.714, 8.859], [4.675, 8.044, 10.709], [2.78, 2.561, 10.728], [1.1, 7.946, 10.991], [0.784, 2.546, 5.521], [5.471, 4.987, 5.572], [0.204, 5.222, 5.341], [9.85, 6.064, 7.66], [5.3, 7.681, 9.264], [6.891, 2.078, 9.619], [1.471, 10.101, 9.649], [6.724, 6.075, 7.633], [6.355, 6.438, 9.148], [10.361, 4.42, 9.788], [3.583, 3.878, 10.314], [0.392, 4.23, 11.307], [9.876, 7.841, 5.694], [8.093, 5.905, 5.532], [4.06, 9.536, 10.709], [2.8, 4.302, 5.46], [1.184, 4.244, 7.534], [7.194, 6.854, 11.808], [6.545, 0.962, 10.757], [1.638, 6.204, 9.198], [2.338, 1.986, 9.296], [7.316, 2.985, 13.176], [4.702, 4.024, 9.149], [5.59, 5.177, 9.758], [3.598, 0.368, 7.745], [8.024, 10.09, 8.489], [1.95, 6.627, 10.742], [5.886, 7.985, 11.82], [4.524, 2.376, 6.056], [1.084, 0.961, 5.824], [5.212, 10.276, 5.74], [9.383, 9.387, 5.936], [7.919, 0.179, 11.281], [9.602, 3.887, 12.211], [3.708, 1.55, 11.564], [1.238, 4.073, 5.922], [2.177, 0.593, 8.534], [4.113, 4.438, 7.713], [4.428, 10.012, 13.253], [6.049, 7.687, 5.725], [3.395, 6.808, 14.245], [2.629, 0.649, 5.343], [8.27, 9.67, 10.028], [9.309, 0.046, 15.476], [6.734, 9.429, 7.726], [9.28, 9.691, 7.541], [1.032, 0.646, 7.412], [7.606, 3.315, 10.428], [1.377, 2.911, 11.515], [3.509, 6.94, 11.056], [10.432, 10.447, 5.243], [4.257, 4.004, 6.155], [3.988, 4.074, 13.532], [6.44, 5.6, 12.462], [0.999, 9.522, 11.114], [10.106, 9.792, 11.918], [0.467, 5.274, 8.554], [3.628, 10.481, 11.97], [7.54, 9.936, 12.618], [2.019, 10.257, 12.175], [6.55, 6.152, 6.039], [5.532, 9.822, 22.946], [7.998, 8.402, 21.603], [2.983, 9.945, 23.059], [9.099, 2.33, 19.051], [10.36, 4.619, 18.026], [0.223, 1.094, 21.008], [1.66, 3.836, 17.655], [0.006, 9.973, 23.102], [9.834, 1.399, 22.749], [6.221, 0.775, 14.793], [0.247, 8.184, 20.984], [2.272, 4.307, 15.885], [9.601, 4.736, 22.616], [1.897, 8.115, 16.798], [1.558, 2.747, 19.423], [2.099, 6.561, 19.275], [5.517, 1.058, 17.688], [7.912, 6.489, 19.742], [3.094, 6.603, 22.986], [8.022, 4.55, 21.432], [7.425, 1.388, 18.121], [0.598, 3.062, 22.895], [8.467, 6.428, 23.077], [6.754, 10.007, 21.376], [5.328, 9.303, 16.035], [8.011, 5.325, 17.34], [5.298, 5.327, 20.81], [1.591, 7.133, 15.044], [5.562, 1.346, 21.14], [4.024, 5.903, 19.278], [4.237, 8.285, 22.497], [1.927, 3.058, 21.37], [4.975, 5.699, 13.854], [2.75, 8.312, 21.083], [1.639, 10.008, 21.452], [7.367, 10.188, 19.394], [4.289, 1.099, 22.75], [0.255, 1.144, 18.882], [8.497, 7.366, 12.54], [9.659, 8.078, 22.654], [0.407, 6.488, 22.958], [5.458, 8.369, 20.803], [2.828, 4.85, 21.142], [1.91, 10.077, 19.286], [5.815, 1.789, 23.757], [5.614, 3.706, 16.965], [0.412, 10.396, 15.494], [8.685, 3.008, 23.458], [6.963, 6.377, 21.559], [8.423, 8.38, 18.978], [8.073, 0.918, 22.028], [0.231, 4.85, 20.99], [4.357, 4.986, 22.651], [5.945, 7.457, 16.471], [8.66, 0.418, 16.92], [1.036, 1.95, 17.147], [7.216, 2.722, 16.273], [3.513, 3.063, 22.82], [10.019, 9.699, 18.806], [4.71, 7.289, 18.107], [2.052, 1.91, 14.447], [5.586, 6.815, 22.933], [2.767, 1.194, 21.228], [1.72, 6.512, 21.388], [8.467, 4.47, 19.065], [9.937, 7.269, 18.087], [6.045, 4.341, 23.437], [6.756, 3.405, 18.746], [1.107, 8.283, 18.525], [5.492, 5.368, 15.883], [6.168, 9.388, 13.961], [6.874, 2.856, 22.518], [0.056, 6.018, 15.554], [7.512, 8.149, 17.34], [3.234, 0.254, 16.479], [9.036, 1.364, 14.536], [0.59, 8.116, 13.775], [9.635, 5.903, 16.957], [4.148, 9.769, 18.323], [8.906, 1.485, 11.601], [1.313, 5.488, 11.724], [0.346, 1.319, 13.093], [4.449, 2.566, 15.812], [8.672, 9.244, 14.743], [3.13, 3.249, 14.763], [6.229, 7.444, 14.487], [7.417, 2.057, 14.637], [9.499, 8.586, 13.237], [1.776, 0.908, 15.857], [4.881, 0.739, 16.022], [3.813, 4.317, 18.191]]}, "structure_after_r2SCAN": {"cell_angstrom": [10.5, 10.5, 29.0], "elements": "Si Si O O Si O Si O Si Si O O O O O O Si O O Si O O Si O O O O O Si O O O O Si O O Si Si O O Si O Si Si O O Si Si O O O O O O Si O O O O O O O Si O O Si O Si Si O O Si O O O O O O Hf O Hf O O O Hf O O O O O O O Hf O O Hf O O O Hf O Hf Hf Hf Hf O Hf O Hf Hf O Hf O O O O O Hf O O Hf Hf O O Hf Hf O O O O O O O O O Hf Hf O O O Hf O Hf Hf O O O O O Al Ca O O Ca O O Al O Al Al Al Al O", "tags": "0101000011100001110111100100111111100110000111000101011000111001111011102221111221112111112212221111212212212112212121122121211112111222112111121111111111111111111", "positions_angstrom": [[4.026, 0.804, 6.212], [8.31, 2.95, 11.93], [7.85, 9.579, 5.366], [7.614, 6.66, 10.176], [6.425, 9.243, 6.124], [7.815, 1.216, 8.58], [9.622, 6.257, 6.041], [5.628, 2.714, 8.859], [4.733, 8.007, 10.723], [2.825, 2.535, 10.729], [1.123, 7.923, 10.952], [0.784, 2.546, 5.521], [5.471, 4.987, 5.572], [0.204, 5.222, 5.341], [9.85, 6.064, 7.66], [5.354, 7.677, 9.273], [6.894, 2.073, 9.633], [1.517, 10.103, 9.67], [6.724, 6.075, 7.633], [6.392, 6.425, 9.15], [10.39, 4.4, 9.791], [3.61, 3.867, 10.325], [0.436, 4.198, 11.302], [9.876, 7.841, 5.694], [8.093, 5.905, 5.532], [4.164, 9.514, 10.74], [2.8, 4.302, 5.46], [1.184, 4.244, 7.534], [7.285, 6.792, 11.79], [6.568, 0.945, 10.767], [1.657, 6.194, 9.173], [2.355, 1.986, 9.296], [7.454, 2.883, 13.271], [4.714, 4.029, 9.147], [5.61, 5.176, 9.761], [3.598, 0.368, 7.745], [8.024, 10.09, 8.489], [1.982, 6.61, 10.714], [5.94, 7.882, 11.836], [4.524, 2.376, 6.056], [1.084, 0.961, 5.824], [5.212, 10.276, 5.74], [9.383, 9.387, 5.936], [7.942, 0.161, 11.286], [9.655, 3.857, 12.218], [3.75, 1.517, 11.56], [1.238, 4.073, 5.922], [2.177, 0.593, 8.534], [4.113, 4.438, 7.713], [4.535, 9.99, 13.284], [6.049, 7.687, 5.725], [3.574, 6.628, 14.27], [2.629, 0.649, 5.343], [8.297, 9.666, 10.025], [9.529, -0.129, 15.489], [6.734, 9.429, 7.726], [9.28, 9.691, 7.541], [1.032, 0.646, 7.412], [7.623, 3.276, 10.481], [1.426, 2.88, 11.53], [3.535, 6.934, 11.026], [10.432, 10.447, 5.243], [4.257, 4.004, 6.155], [4.254, 3.886, 13.607], [6.597, 5.502, 12.447], [1.072, 9.494, 11.128], [10.206, 9.758, 11.969], [0.467, 5.274, 8.554], [3.723, 10.452, 11.999], [7.562, 9.897, 12.607], [2.119, 10.183, 12.196], [6.55, 6.152, 6.039], [5.952, 9.586, 23.023], [8.417, 8.166, 21.68], [3.402, 9.709, 23.136], [9.44, 2.079, 19.107], [10.734, 4.414, 18.108], [0.634, 0.876, 21.091], [2.021, 3.609, 17.763], [0.425, 9.737, 23.179], [10.253, 1.163, 22.826], [6.425, 0.618, 14.853], [0.67, 7.941, 21.066], [2.565, 4.066, 15.991], [10.02, 4.5, 22.693], [2.154, 7.965, 16.855], [1.964, 2.489, 19.503], [2.471, 6.342, 19.343], [5.808, 0.849, 17.784], [8.264, 6.262, 19.786], [3.513, 6.367, 23.064], [8.442, 4.314, 21.509], [7.721, 1.172, 18.182], [1.017, 2.826, 22.973], [8.886, 6.192, 23.154], [7.173, 9.771, 21.453], [5.544, 9.152, 16.107], [8.377, 5.026, 17.397], [5.702, 5.094, 20.888], [1.793, 7.055, 15.058], [5.981, 1.11, 21.217], [4.4, 5.7, 19.374], [4.656, 8.049, 22.574], [2.346, 2.822, 21.447], [5.186, 5.541, 13.899], [3.169, 8.076, 21.16], [2.058, 9.772, 21.53], [7.678, 9.942, 19.443], [4.708, 0.863, 22.827], [0.613, 0.907, 18.975], [8.588, 7.333, 12.503], [10.079, 7.842, 22.731], [0.826, 6.252, 23.035], [5.872, 8.119, 20.895], [3.247, 4.614, 21.22], [2.244, 9.833, 19.376], [6.234, 1.553, 23.835], [5.956, 3.569, 17.038], [0.639, 10.233, 15.507], [9.104, 2.772, 23.535], [7.382, 6.141, 21.637], [8.706, 8.146, 18.959], [8.492, 0.682, 22.105], [0.661, 4.605, 21.08], [4.776, 4.75, 22.728], [6.184, 7.309, 16.477], [8.88, 0.154, 16.949], [1.313, 1.74, 17.232], [7.497, 2.505, 16.346], [3.933, 2.827, 22.898], [10.335, 9.473, 18.863], [5.047, 7.071, 18.167], [2.312, 1.734, 14.496], [6.005, 6.579, 23.011], [3.186, 0.958, 21.306], [2.14, 6.276, 21.466], [8.822, 4.213, 19.13], [10.25, 7.044, 18.127], [6.465, 4.105, 23.515], [7.094, 3.191, 18.823], [1.408, 8.046, 18.607], [5.788, 5.217, 15.915], [6.272, 9.282, 13.962], [7.294, 2.62, 22.595], [0.373, 5.837, 15.597], [7.81, 7.884, 17.316], [3.481, 0.13, 16.562], [9.246, 1.217, 14.585], [0.752, 7.952, 13.748], [9.981, 5.654, 17.014], [4.431, 9.584, 18.384], [8.958, 1.438, 11.616], [1.368, 5.457, 11.693], [0.515, 1.274, 13.145], [4.759, 2.422, 15.916], [8.866, 9.117, 14.701], [3.421, 3.048, 14.844], [6.368, 7.333, 14.478], [7.625, 1.894, 14.688], [9.677, 8.471, 13.215], [2.013, 0.729, 15.9], [5.135, 0.594, 16.126], [4.198, 4.132, 18.274]]}, "run_times": ["melt and quench of 2 cells with the learned potential PET-MAD, 64 runs (163 atoms): 1,989 to 5,285 s each on 4 vCPUs (AMD EPYC, Intel Xeon).", "r²SCAN relaxation, 127 runs (163 atoms): 100 to 832 s each on 16 vCPUs (AMD EPYC, Intel Xeon).", "HSE06 single point, 4 runs (163 atoms): 403 to 799 s each on 16 vCPUs (AMD EPYC, Intel Xeon)."]}